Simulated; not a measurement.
{"formula": "Tl2IrBr2F4", "space_group": "C2/m", "property": "refractive index and optical absorption", "method": {"name": "r²SCAN+rVV10 by independent particles, moved to HSE06's gap, without excitons, local fields, phonons or spin–orbit coupling", "program": "dft", "known_error": "We have no test on magnets, and in our tests on 54 other crystals with direct gaps over 1.2 eV, it missed the refractive index measured below the gap by 3% on average."}, "notes": ["Spin–orbit coupling, which is left out, may change the gap and this spectrum.", "The onsets share the error of HSE06's gap. In our one test on a magnet of a 4d or 5d metal HSE06's gap was about 2 eV wider than the measured one, and in 44 magnetic insulators of 3d metals it missed by 0.7 eV on average.", "Coordinates of k are in the reciprocal axes of the conventional cell.", "The remaining notes are on the crystal's structure and ground state.", "Without a U, the gap in r²SCAN+rVV10 of a compound with moments on an open d shell can be several times too narrow.", "The magnetic orders were compared without spin–orbit coupling, which is strong on Ir, and can change which is lowest.", "r²SCAN+rVV10 can choose the wrong magnetic order, or give one to a crystal that really has none."], "caution": "Some of these results are doubtful; see the notes after them.", "values": {"refractive_index_at_long_wavelengths": 2.13, "electronic_permittivity": 4.55, "refractive_index_at_589_nm": 2.11, "refractive_index_at_589_nm_by_polarisation": {"at 26° from c": 1.99, "along b": 2.04, "at 24° from a": 2.3}, "birefringence_at_long_wavelengths": 0.27, "birefringence_at_589_nm": 0.309, "abbe_number": null, "onset_of_direct_absorption_at_1_per_μm_eV": 1.69, "onset_above_band_gap_eV": 0.14, "onset_of_direct_absorption_at_10_per_μm_eV": 4.17, "direct_absorption_at_589_nm_per_μm": 3.5, "efficiency_of_an_ideal_solar_cell_0.5_μm_thick_by_direct_absorption_percent": 21.7}, "structure": {"cell": {"a": 11.644, "b": 6.371, "c": 5.015, "beta": 91.93}, "sites": [["Tl", "4i", 0.3707, 0, 0.2901], ["Ir", "2a", 0, 0, 0], ["Br", "4i", 0.1878, 0, 0.78], ["F", "8j", 0.0589, 0.2229, 0.2291]], "relaxed_in": "r²SCAN+rVV10", "starting_structure": "a calculated one from the Alexandria database"}, "ground_state": {"method": "r²SCAN+rVV10", "program": "dft", "energy_above_hull_meV_per_atom": 44, "magnetic_order": "ferromagnetic", "kind_of_order_is_decided_in_this_method": false}, "notes_on_the_results": {"notes": ["Every transition is moved up by 1.12 eV, which makes the least direct gap 1.67 eV, as in HSE06. The band gap in HSE06 is 1.55 eV, and without phonons nothing is absorbed between the two.", "The transition across r²SCAN+rVV10's least direct gap, at the zone-boundary point k = (1, 0, −0.5), is forbidden or nearly so: its Kane energy 2|p|²/m is under 0.01 eV. The first transition at that point whose mean Kane energy is 1 eV or more lies 2.87 eV higher.", "The polarisations' onsets lie close together: their spread, from where one reaches 1 per μm to where all do, is 0.05 eV.", "Up to 9 eV, the mean ε₂, smoothed by 0.1 eV, has peaks of 0.70 at 2.0 eV, 8.0 at 5.7 eV and 4.6 at 6.6 eV.", "Light of 589 nm lies above the direct gap, so the index there is the real part of a complex one, which we haven't tested and which can change fast with the wavelength. The mean index rises by 0.0089 from 656 to 486 nm, for an Abbe number of 124.0, which doesn't count, since the crystal absorbs at or near those wavelengths.", "Sunlight (AM1.5G) offers 27.2 mA/cm² above the band gap of 1.55 eV, of which a film 500 nm thick on a mirror, with no reflection at its front, absorbs 18.9 by direct transitions. With only the radiative loss of a perfect absorber with that gap, a film's efficiency would be 21.7%. That is as uncertain as the absorption near the edge.", "The shift exceeds the gap that it corrects, so the strength of the absorption near the edge is uncertain. Where that absorption is strong, the index is uncertain too, even at long wavelengths. In a magnet one shift for all transitions is crude, and those within an ion's own shell, which colour many such crystals, are missing. Local fields would lower the index and the absorption most for light polarised perpendicular to its layers. In our tests on four layered semiconductors, that index less the one within the layers was 0.2 to 0.6 too high, so a large birefringence may be half the real one, and a small one many times too small or of the wrong sign. With Tl, spin–orbit coupling could lower the edge by anything from almost nothing to about 1.2 eV, and no value from this spectrum is corrected for that. If p, d or f levels of Tl and Ir form a band edge, spin–orbit coupling mixes them, which can brighten a weak or forbidden transition, though not one that parity forbids.", "The remaining notes are on the crystal's structure and ground state.", "The magnetic order is undecided, since the lowest states are too close to rank with confidence.", "The gap depends on the order: in r²SCAN+rVV10 and on the same k-points, another state, with opposed spins and no net moment, has a gap that is 0.10 eV wider."]}, "run_times": {"this_property": ["HSE06 single point with band energies (9 atoms, 48 k-points, bands at 6 k-points, spin-polarised): 50 s on 16 vCPUs (Intel Xeon).", "r²SCAN+rVV10 single point with independent-particle optics (9 atoms, 256 k-points, 84 bands, k·p interpolation between the k-points, spin-polarised): 30 s on 16 vCPUs (Intel Xeon).", "r²SCAN+rVV10 single point with independent-particle optics (9 atoms, 256 k-points, 1 k-point for the optics, 19 empty bands, spin-polarised): 45 s on 16 vCPUs (Intel Xeon).", "Together these used 33 vCPU-minutes."]}}